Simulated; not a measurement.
{"formula": "Au5ZnIn", "space_group": "Cmcm", "property": "optical response and colour of a metal", "method": {"name": "r²SCAN", "program": "dft", "known_error": "In our tests on 21 metals, its reflectance near 633 nm missed the measured one by 4 percentage points in the median, but by 19 to 28 in copper, TiN and AuAl₂, and in an earlier test by 38 in VN."}, "notes": ["The spectrum is that of independent particles, without local fields or spin–orbit coupling. The free electrons' damping isn't calculated, but taken as 0.1 eV. The transitions between bands are smeared by 0.1 eV, and their lifetimes, which would smooth peaks and dips, are left out.", "A reflectance is a flat surface's at normal incidence, and the colour is that of its mirror reflection in daylight. They and ε are means over polarisations. The film is free-standing and has that mean ε, and the sunlight is AM1.5G. The sphere is far smaller than the wavelength, and a value for a range is a mean over photon energy.", "r²SCAN puts the filled d bands of Au too high, so any transitions from them begin too low, in a true metal by some tenths of an eV.", "The lowest plasmon is taken as the first energy at which ε₁ rises through zero with an ε₂ under 2, or under 5 if that zero is sharp."], "values": {"unscreened_plasma_energy_of_free_electrons_eV": 7.0, "least_unscreened_plasma_energy_over_polarisations_eV": 6.72, "polarisation_of_plasmon_and_onset": "none, as they are those of the mean ε", "lowest_plasmon_eV": null, "interband_onset_eV": null, "reflectance_percent": {"450 nm": 69, "550 nm": 73, "633 nm": 74, "650 nm": 74}, "permittivity_at_633_nm": {"ε1": -18, "ε2": 18}, "interband_ε2": {"0.5 eV": 70, "0.75 eV": 37, "1 eV": 29, "1.25 eV": 30, "1.5 eV": 29, "2 eV": 17, "3 eV": 7.0, "5 eV": 4.6}, "plasmonic_quality_−ε1/ε2_at_633_nm": 0.96, "colour_CIELAB": {"L*": 88, "a*": 0, "b*": 4, "C*": 4}, "sunlight_absorbed_by_an_opaque_piece_percent": 25, "daylight_through_a_10_nm_film_percent": 25, "width_of_hyperbolic_range_eV": 0.0, "absorption_of_a_small_sphere_in_water_um2_per_um3": {"400 to 700 nm": 18, "700 to 1350 nm": 3.2}, "mean_interband_ε2_from_800_to_2500_nm": 36}, "structure": {"cell": {"a": 7.346, "b": 6.535, "c": 10.578}, "sites": [["Au", "4c", 0, 0.073, 0.25], ["Au", "16h", 0.1972, 0.3665, 0.106], ["Zn", "4a", 0, 0, 0], ["In", "4c", 0, 0.6564, 0.25]], "relaxed_in": "r²SCAN", "starting_structure": "a calculated one from the Alexandria database"}, "ground_state": {"method": "r²SCAN", "program": "dft", "energy_above_hull_meV_per_atom": 23, "magnetic_order": "none"}, "notes_on_the_results": {"notes": ["The free electrons' plasma energy is 7.00 eV (7.5 along a, 6.7 along b and 6.8 along c). The mean ε₁ first rises through zero at 9.61 eV, but with an ε₂ of 2.4 that is too damped to count as a plasmon. With such a loss a zero counts only if its width is under a fifth of its energy, and this one's width is more than that energy. The mean ε has no plasmon up to 22 eV.", "The mean ε₂ of the transitions between bands is already over 1 at 0.3 eV, the lowest energy that is looked at, so no onset is given.", "At 633 nm, depending on the polarisation, it reflects 74% along a, 73% along b and 76% along c, a contrast of 3 points.", "The absorption of a small sphere of it in water has no strong, clear peak between 0.5 and 5 eV, but rises to 87 μm² per μm³ by 5 eV. The sphere's plasmon needs ε₁ near −3.5 and a small ε₂.", "From 6.03 eV to 6.22 eV, ε₁ is negative for one polarisation and positive for another. But to count as hyperbolic it has to be larger in size than ε₂ in both, and no such range is 0.05 eV wide. Within that stretch it comes nearest at 6.12 eV, where ε is −0.64 + 4.4i along a, −0.36 + 4.3i along b and 0.05 + 4.3i along c."]}, "run_times": {"this_property": ["r²SCAN single point with independent-particle optics (14 atoms, 288 k-points, 144-point k-mesh for the optics, 199 bands, k·p interpolation between the k-points): 5.4 min on 4 vCPUs (Intel Xeon)."]}}